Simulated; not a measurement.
{"formula": "Ti2CuZn3", "space_group": "Pmm2", "property": "magnetic moments under pressure", "method": {"name": "r²SCAN, from cells of slightly less and more volume with the shape and atoms relaxed, at 0 K", "program": "dft", "known_error": "In our tests of r²SCAN on three strongly magnetic metals, the net moment's fall with pressure was within 12% of the measured one in two of them, but three times too small in YFe₂, and in 29 crystals whose d ln m/d ln V was 1 or more, another meta-GGA found no magnetic order in half, and typically differed by a factor of two in the rest."}, "notes": ["The remaining notes are on the crystal's structure and ground state.", "r²SCAN can give a metal moments that are too large, or that the real one lacks, and can choose the wrong order."], "caution": "The crystal's structure or ground state is in some doubt; see the notes after the results.", "structure": {"cell": {"a": 2.842, "b": 4.209, "c": 7.296}, "sites": [["Ti", "1a", 0, 0, 0], ["Ti", "1b", 0, 0.5, 0.4811], ["Cu", "1c", 0.5, 0, 0.324], ["Zn", "1c", 0.5, 0, 0.6549], ["Zn", "1d", 0.5, 0.5, 0.158], ["Zn", "1d", 0.5, 0.5, 0.8226]], "relaxed_in": "r²SCAN", "starting_structure": "a calculated one from the Alexandria database"}, "values": {"log_moment_slope_with_log_volume": 1.15, "hydrostatic_bulk_modulus_GPa": 119}, "ground_state": {"method": "r²SCAN", "program": "dft", "energy_above_hull_meV_per_atom": 55, "magnetic_order": "ferrimagnetic", "kind_of_order_is_decided_in_this_method": false}, "notes_on_the_results": {"notes": ["With 2% less and more volume (steps of 0.02 in ln V), and the shape and atoms relaxed, in the same magnetic order, the pressure changes by +2.50 and −2.28 GPa, which is a bulk modulus of 119 GPa. Each 1% of volume changes a by 0.43%, b by 0.28% and c by 0.29%.", "The integral of the spin density's size, which is 0.31 μB per atom, changes by −2.20% when squeezed and by +2.39% when stretched, so d ln m/d ln V is 1.15. The net moment changes by −0.007 and +0.007 μB per formula unit.", "The remaining notes are on the crystal's structure and ground state.", "The magnetic order is undecided, since the lowest states are too close to rank with confidence."]}, "run_times": {"this_property": ["r²SCAN relaxation in a fixed cell, 6 runs (24 atoms, 280 k-points, spin-polarised): from 58 s (1 step) to 4.9 min (3 steps) on 16 vCPUs, summing to 18 min."]}}